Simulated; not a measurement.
{"formula": "LaNi4Si", "space_group": "Cmmm", "property": "phonon-limited electrical resistivity", "method": {"name": "Harmonic phonons and their coupling to the electrons by linear response in r²SCAN, without spin–orbit coupling, and then the Boltzmann equation, whose result our own script scales to the converged plasma energy", "program": "dft", "known_error": "In our tests it gave 0.35 to 1.6 times the measured resistivities of 37 compounds, and typically 0.85 times."}, "notes": ["The mesh of phonons stands for a supercell 12 Å wide. The electrons' smearing of 0.4 eV, with which the phonons were calculated, can hide a weak charge-density wave. For the sums over the Fermi surface, the phonons and their coupling were interpolated onto a much denser mesh.", "The resistivity that is given without an axis is the inverse of the conductivity's mean over directions, the mean free path is a mean too, and the plasma energy a root mean square.", "In our tests on 20 superconductors, λ in r²SCAN was typically 1.5 times the value inferred from experiment."], "caution": "Some of these results are doubtful; see the notes after them.", "values": {"resistivity_300K_microohm_cm": 26, "resistivity_by_axis_300K_microohm_cm": {"a": 36, "b": 21, "c": 27}, "resistivity_rise_300K_percent_per_K": 0.37, "resistivity_77K_microohm_cm": 3.8, "resistivity_of_8nm_wire_along_best_of_three_axes_300K_microohm_cm": 31, "current_weighted_mean_free_path_300K_nm": 5.3, "drude_lifetime_300K_fs": 12, "electronic_thermal_conductivity_by_wiedemann_franz_300K_W_per_m_K": 28, "plasma_energy_eV": 3.9, "plasma_energy_by_axis_eV": {"a": 3.3, "b": 4.5, "c": 3.8}, "root_mean_square_fermi_speed_1e6_m_per_s": 0.35, "states_of_both_spins_at_fermi_level_per_eV_per_atom": 0.67, "electron_phonon_coupling_lambda": 0.35, "transport_electron_phonon_coupling": 0.37, "phonon_energy_below_which_half_of_the_transport_coupling_lies_meV": 18, "phonon_energy_below_which_half_of_the_resistivity_at_77K_lies_meV": 15}, "structure": {"cell": {"a": 5.213, "b": 8.218, "c": 3.957}, "sites": [["La", "2a", 0, 0, 0], ["Ni", "4f", 0.25, 0.25, 0.5], ["Ni", "4i", 0, 0.342, 0], ["Si", "2c", 0.5, 0, 0.5]], "relaxed_in": "r²SCAN", "starting_structure": "a calculated one from the Materials Project"}, "ground_state": {"method": "r²SCAN", "program": "dft", "energy_above_hull_meV_per_atom": 0, "magnetic_order": "none"}, "notes_on_the_results": {"notes": ["The density of states is averaged over much less than 0.1 eV, and a mean over that range differs from it.", "In μΩ cm, the resistivity is 1207 times the transport coupling, λ_tr, over the square of the plasma energy in eV, times 0.94 for how fully 300 K excites the phonons, and times 0.96 for the rest: the current favours the states that scatter least, and the bands change within kT of the Fermi level. The rise with temperature and the value at 77 K are by Ziman's formula, which at 77 K lay 10 to 80% above the full Boltzmann equation in our tests.", "The wire is a square one along b, the best of three directions at right angles, whose walls scatter every electron diffusely. Wires in other directions may differ: in our two tests on cubic metals, they gave up to 7% more in NiAl, and about twice as much in ReO₃.", "The mean free path isn't scaled to the converged plasma energy, and its convergence with the mesh for the Fermi surface wasn't checked. With an eighth of the points on the mesh for the Fermi surface, the resistivity comes out 3% lower, and changes by up to 5% along single directions, and the wire's differs by 2%. The full mesh's density of states is within 3% of the converged one. The phonons' own mesh wasn't refined. The phonons were calculated directly at none of the wavevectors that would double the primitive cell, so an instability there could be missed."]}, "run_times": {"this_property": ["r²SCAN single point, 2 runs (6 atoms): 8 s (96 k-points) and 14 s (1,100 k-points) on 4 vCPUs (AMD EPYC).", "r²SCAN relaxation (6 atoms, 504 k-points, 2 steps): 12 s on 4 vCPUs (AMD EPYC).", "r²SCAN DFPT electron–phonon coupling with its ground state, Boltzmann resistivity and Eliashberg equations (6 atoms, 9×9×9 k-mesh, 3×3×3 q-mesh, 22×22×22 fine k- and q-mesh): 1.9 h on 60 vCPUs (Intel Xeon).", "Together these used 116 vCPU-hours."]}}